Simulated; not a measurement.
{"formula": "AgCuInGaTe4", "space_group": "I-4", "property": "point defect", "of": {"defect": "Cu vacancy"}, "method": {"name": "HSE06 supercell at one k-point, with the atoms held where r²SCAN+rVV10 left them after a search in PBEsol, and corrected for its size", "program": "VASP 6.6.1, with our DFT code for the band gap and the permittivities, and pydefect 0.10.1 for the correction", "known_error": "This sort of defect wasn't checked systematically, but donors' levels deeper than 0.1 eV were 0.3 eV from measured ones on average, and anion vacancies' 0.5 eV."}, "notes": ["Charges from +1 to −1 were calculated, in a supercell of 48 atoms whose images lie 11.6 Å apart. There, at one mean-value k-point, away from Γ, VASP relaxed six defect structures with PBEsol, and then, with r²SCAN+rVV10, the best at each charge that the defect held. A relaxation stops, often at its first step in the second functional, once it is predicted to gain under 4 meV more in the first or 8 meV in the second, and that gain is counted. One that runs out of steps may have up to 50 meV left. The size correction (after Kumagai and Oba) uses a static permittivity of 12.8 to 13.4 by axis.", "A shallow level's depth isn't the hybrid's own, since the model takes its mass and permittivity from the study in r²SCAN.", "The remaining notes are on the crystal's structure and ground state.", "r²SCAN+rVV10 puts Cu's and Ag's filled d levels too high, so such a compound's gap is typically 0.6 to 1.1 eV too narrow, and can close.", "With spin–orbit coupling a gap in r²SCAN+rVV10 is usually too narrow, so it needn't be nearer the real one than the gap without."], "caution": "Some of these results are doubtful; see the notes after them.", "structure": {"cell": {"a": 6.256, "c": 12.25}, "sites": [["Ag", "2a", 0, 0, 0], ["Cu", "2c", 0, 0.5, 0.25], ["In", "2d", 0, 0.5, 0.75], ["Ga", "2b", 0, 0, 0.5], ["Te", "8g", 0.2241, 0.2581, 0.3744]], "relaxed_in": "r²SCAN+rVV10", "starting_structure": "a calculated one from the Materials Project"}, "values": {"host_band_gap_eV": 1.1, "stable_charges": [0, -1], "transition_levels": [{"charges": "0/-1", "above_valence_band_eV": 0.03, "below_conduction_band_eV": 1.08, "kind": "shallow acceptor"}]}, "ground_state": {"method": "r²SCAN+rVV10", "program": "our DFT code", "energy_above_hull_meV_per_atom": 5, "magnetic_order": "none"}, "notes_on_the_results": {"notes": ["VASP then ran HSE06 on two of the defect's structures and on the perfect cell, with the atoms held. Those are the states that were stable in r²SCAN or might become so, and the hybrid hasn't tested any other charge. The valence-band top is the perfect cell's highest level, moved by r²SCAN's step from its k-point to the true top, and the gap of 1.1 eV is HSE06's by our DFT code. These values leave out spin–orbit coupling, which narrows the ground state's gap by 0.18 eV.", "As the Fermi level rises through the gap, the defect's charge goes from 0 to −1. (0/−1) is shallow: no deeper state of its hole was found, and a hydrogen-like model with a calculated band mass of 0.31 free-electron masses binds it by roughly 0.025 eV. No positive state was found to be stable in the gap.", "Counting from the valence-band top, the study from r²SCAN+rVV10's energies, in the same gap, has (0/−1) shallow, about 0.025 eV from the valence-band top by a hydrogen-like model.", "At a charge of −1, its 4 nearest Te (at first 2.57 Å away) move about 0.15 Å inwards.", "In HSE06 some of the charge is in a band at a charge of 0, so that state is left out.", "These further numbers aren't settled. A state at a charge of 0 isn't counted, since some of the charge is in a band. If it is counted, then by HSE06's own states, at 0 and −1, (0/−1) lies 0.01 eV inside the valence band. The energy of so spread a hole depends on the cell. At its one k-point, the perfect crystal's highest filled level lies 0.19 eV below the valence-band top, and the hole gains up to 0.09 eV by exchange with itself."]}, "run_times": {"this_property": ["Our DFT code, r²SCAN single point, 2 runs (8 atoms): 13 s (36 k-points) and 27 s (144 k-points) on 4 vCPUs (Intel Xeon Platinum 8488C).", "Our DFT code, r²SCAN single point with band energies, 3 runs (8 atoms): from 14 s (5×5×5 k-mesh, bands at 3 k-points) to 46 s (75 k-points, bands at 4 k-points) on 4 vCPUs, summing to 1.7 min.", "Our DFT code, HSE06 single point with band energies (8 atoms, 75 k-points, bands at 1 k-point): 69 s on 16 vCPUs (Intel Xeon).", "Our DFT code, r²SCAN DFPT Γ-point phonons, permittivity and Born charges with their ground state (8 atoms, 144 k-points, further k-points of its own for the field's response): 2.8 min on 16 vCPUs (Intel Xeon).", "pydefect, finite-size charge corrections, 6 runs: 2 to 3 s each on 4 vCPUs, summing to 14 s.", "Its runs, timed or not, include those on the perfect crystal, and the semilocal search for the defect's structures."]}}